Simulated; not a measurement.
{"formula": "C9H15N9OZn", "space_group": "Cc", "property": "band gap under pressure", "method": {"name": "r²SCAN+rVV10, from cells of slightly less and more volume with the shape and atoms relaxed, at 0 K", "program": "dft", "known_error": "In our tests of r²SCAN on nine mostly stiff crystals without moments, the gap's dE/d ln V was on average 1.0 eV from the measured one and its dE/dP 7 meV per GPa, though a soft crystal's error per GPa can be many times that."}, "notes": ["The remaining notes are on the crystal's structure and ground state.", "The gap in r²SCAN+rVV10 is typically 20 to 30% too narrow, by our tests."], "caution": "Some of these results are doubtful; see the notes after them.", "values": {"gap_slope_with_pressure_meV_per_GPa": -32.2, "gap_slope_with_log_volume_eV": 0.65, "least_direct_gap_slope_with_log_volume_eV": 0.68, "hydrostatic_bulk_modulus_GPa": 20.3}, "structure": {"cell": {"a": 12.701, "b": 13.66, "c": 8.909, "beta": 122.56}, "sites": [["Zn", "4a", 0.0025, 0.1564, -0.0064], ["C", "4a", 0.024, 0.4149, 0.5706], ["C", "4a", 0.1018, 0.2632, 0.7475], ["C", "4a", 0.2085, 0.3196, 0.6156], ["C", "4a", 0.2099, 0.1932, 0.8104], ["C", "4a", 0.2657, 0.2183, 0.2766], ["C", "4a", 0.2884, 0.2362, 0.7422], ["C", "4a", 0.3217, 0.1194, 0.3234], ["C", "4a", 0.3634, 0.4337, 0.0486], ["C", "4a", 0.4618, 0.4892, 0.204], ["O", "4a", 0.0168, 0.2566, 0.7761], ["N", "4a", 0.005, 0.0775, 0.1989], ["N", "4a", 0.0197, 0.0397, 0.8737], ["N", "4a", 0.0897, 0.1027, 0.3693], ["N", "4a", 0.0986, 0.033, 0.4734], ["N", "4a", 0.111, 0.3348, 0.6519], ["N", "4a", 0.1338, 0.3376, 0.1589], ["N", "4a", 0.1462, 0.2396, 0.1576], ["N", "4a", 0.2411, 0.3749, 0.2735], ["N", "4a", 0.3259, 0.302, 0.3492], ["H", "4a", 0.0729, 0.4848, 0.6171], ["H", "4a", 0.1654, 0.299, 0.4759], ["H", "4a", 0.1727, 0.1208, 0.7549], ["H", "4a", 0.261, 0.3872, 0.6386], ["H", "4a", 0.2609, 0.1872, 0.9554], ["H", "4a", 0.2648, 0.0676, 0.2164], ["H", "4a", 0.271, 0.4568, 0.0159], ["H", "4a", 0.3082, 0.1817, 0.6714], ["H", "4a", 0.3681, 0.448, 0.9322], ["H", "4a", 0.3261, 0.0934, 0.4427], ["H", "4a", 0.3774, 0.2645, 0.8517], ["H", "4a", 0.4164, 0.1221, 0.3516], ["H", "4a", 0.374, 0.3559, 0.0792], ["H", "4a", 0.4547, 0.091, 0.1064], ["H", "4a", 0.477, 0.0881, 0.9255]], "relaxed_in": "r²SCAN+rVV10", "starting_structure": "a measured one from the Crystallography Open Database"}, "ground_state": {"method": "r²SCAN+rVV10", "program": "dft", "energy_above_hull_meV_per_atom": 192, "band_gap_eV": 4.77, "magnetic_order": "none"}, "notes_on_the_results": {"notes": ["With 2% less and more volume (steps of 0.02 in ln V), and the shape and atoms relaxed, the pressure changes by +0.43 and −0.38 GPa, which is a bulk modulus of 20.3 GPa. Each 1% of volume changes a by 0.30%, b by 0.38% and c by 0.59%, and the angles too.", "The r²SCAN+rVV10 gap changes by −13 meV when squeezed and by +13 meV when stretched, so dE/d ln V is 0.65 eV and dE/dP is −32.2 meV per GPa.", "The least direct gap changes by −14 meV when squeezed and by +14 meV when stretched, so its dE/d ln V is 0.68 eV and its dE/dP is −33.5 meV per GPa.", "A slope of under 1 eV in the volume is within the method's error, so even its sign is unsure.", "The remaining notes are on the crystal's structure and ground state.", "Its volume ends 5% smaller than in the measured structure from which it began."]}, "run_times": {"this_property": ["r²SCAN+rVV10 relaxation in a fixed cell, 9 runs (70 atoms, 60 k-points): from 35 s (1 step) to 3.0 min (11 steps) on 16 vCPUs (AMD EPYC), summing to 18 min.", "r²SCAN+rVV10 single point with band energies, 3 runs (70 atoms, 16 k-points): from 33 s (bands at 41 k-points) to 40 s (bands at 40 k-points) on 16 vCPUs (AMD EPYC), summing to 1.9 min.", "Together these used 5.3 vCPU-hours."]}}